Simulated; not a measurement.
{"formula": "Y2Cu3Al5", "space_group": "Ibam", "property": "plasma frequency and Fermi velocity", "method": {"name": "r²SCAN", "program": "The DFT code and BoltzTraP2 26.3.1", "known_error": "In our tests on 28 metals, its plasma frequencies missed the measured ones by 13% in the median and were mostly too high, most of all in the magnets Fe and FeSn, at 1.7 and 2.6 times the measured."}, "notes": ["BoltzTraP2 interpolated the bands from 5067 irreducible k-points. The sums over the Fermi surface are at 300 K, without spin–orbit coupling. The plasma frequency is Drude's, unscreened. All electrons are taken to have one mean free path λ, which isn't calculated. Correlations that make electrons heavier are left out."], "values": {"plasma_frequency_eV": 4.23, "rms_fermi_velocity_1e5_m_per_s": 5.78, "resistivity_times_mean_free_path_1e-16_ohm_m2": 17.1, "lowest_plasma_frequency_eV": 4.01, "highest_plasma_frequency_eV": 4.44, "resistivity_times_mean_free_path_along_best_axis_1e-16_ohm_m2": 16.3, "resistivity_times_mean_free_path_along_worst_axis_1e-16_ohm_m2": 18.6}, "structure": {"cell": {"a": 10.356, "b": 11.603, "c": 5.833}, "sites": [["Y", "8j", 0.2436, 0.3686, 0], ["Cu", "4a", 0, 0, 0.25], ["Cu", "8j", 0.1275, 0.6271, 0], ["Al", "4b", 0.5, 0, 0.25], ["Al", "8g", 0, 0.2472, 0.25], ["Al", "8j", 0.145, 0.1087, 0]], "relaxed_in": "r²SCAN", "starting_structure": "a calculated one from the Alexandria database"}, "ground_state": {"method": "r²SCAN", "program": "dft", "energy_above_hull_meV_per_atom": 27, "magnetic_order": "none"}, "notes_on_the_results": {"notes": ["The plasma frequency is 4.44 eV along b, 4.22 along c and 4.01 along a, with a root mean square of 4.23. On their own k-mesh, these sums have 0.36 states per eV and atom at the Fermi level.", "The resistivity times λ is 16.3 × 10⁻¹⁶ Ω m² along b, 16.7 along c and 18.6 along a, with a harmonic mean of 17.1."]}, "run_times": {"this_property": ["r²SCAN single point with band energies, 19 runs (20 atoms, 144 k-points): from 8 s (bands at 51 k-points) to 1.7 min (bands at 614 k-points) on 16 vCPUs, summing to 23 min.", "BoltzTraP2, band interpolation and Boltzmann transport, 5 runs (20 atoms): from 4 s (10 bands, 51 irreducible k-points) to 20 s (10 bands, 1,840 irreducible k-points) on 4 vCPUs (AMD EPYC), summing to 44 s.", "BoltzTraP2, band interpolation and Boltzmann transport (20 atoms, 10 bands, 5,067 irreducible k-points): 93 s on 32 vCPUs (AMD EPYC).", "Together these used 6.9 vCPU-hours."]}}